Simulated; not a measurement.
{"formula": "MoFe2ZnN", "space_group": "P4/mmm", "property": "electric field gradients and quadrupole couplings", "method": {"name": "r²SCAN", "program": "dft", "known_error": "In our tests on 74 crystals, none a known magnet or with a U, 83 quadrupole couplings lay typically 10% from the measured ones, but small ones can be far off, and in four salts with nearly degenerate d orbitals Fe's Mössbauer splittings were mostly 1.6 to 3 times too large."}, "notes": ["The gradients are for atoms at rest. Vzz is the tensor's principal value of largest size. A coupling is the size of eQVzz/h, for the isotope's tabulated quadrupole moment Q (Stone, IAEA, INDC(NDS)-0833, 2021).", "The remaining notes are on the crystal's structure and ground state.", "r²SCAN can give a metal moments that are too large, or that the real one lacks, and can choose the wrong order.", "r²SCAN puts the magnetic metals Cr, Fe and Co too low in energy beside many of their compounds, so this crystal's energy above the hull may be too high."], "caution": "Some of these results are doubtful; see the notes after them.", "values": {"sites": {"Mo": {"Vzz_1e21_V_per_m2": -12.5, "asymmetry": 0.0, "isotope": "95Mo", "quadrupole_coupling_size_MHz": 6.64, "highest_NQR_line_MHz": 1.99}, "Fe": {"Vzz_1e21_V_per_m2": 5.83, "asymmetry": 0.5}, "Zn": {"Vzz_1e21_V_per_m2": 4.95, "asymmetry": 0.07, "isotope": "67Zn", "quadrupole_coupling_size_MHz": 14.6, "highest_NQR_line_MHz": 4.38}, "N": {"Vzz_1e21_V_per_m2": -2.68, "asymmetry": 0.0, "Vzz_axis": "along c (towards a neighbouring Mo)", "isotope": "14N", "quadrupole_coupling_size_MHz": 1.32, "highest_NQR_line_MHz": 0.994}}}, "structure": {"cell": {"a": 3.827, "c": 4.068}, "sites": [["Mo", "1a", 0, 0, 0], ["Fe", "2e", 0, 0.5, 0.5], ["Zn", "1c", 0.5, 0.5, 0], ["N", "1b", 0, 0, 0.5]], "relaxed_in": "r²SCAN", "starting_structure": "a calculated one from the Alexandria database"}, "ground_state": {"method": "r²SCAN", "program": "dft", "energy_above_hull_meV_per_atom": 137, "magnetic_order": "antiferromagnetic"}, "notes_on_the_results": {"notes": ["By Löwdin's projections, N's p orbital along the axis of Vzz holds 1.47 electrons, and the two across it 1.42 each on average. These counts move charge from anions to cations, so they compare only between sites with like neighbours, and to about 0.03 electron. In our tests an imbalance of under 0.2 electron followed the gradient poorly.", "At Mo, Fe and Zn, a coarser mesh of k-points may change the gradient by up to a quarter, or by 0.04 × 10²¹ V/m² where it is small.", "The gradients are those of the magnetic state, whose order, uneven filling of the orbitals or slight distortion can give a site a gradient or an asymmetry that the structure's symmetry forbids. Where it makes a site's atoms differ, the largest is given. Vzz runs from −2.68 to −2.29 at N. An NQR line leaves out the hyperfine field of that order, which would split it.", "The remaining notes are on the crystal's structure and ground state.", "In its magnetic order, a distortion shifts atoms by up to 0.02 Å, which is averaged out in the structure that is given."]}, "run_times": {"this_property": ["r²SCAN single point with electric field gradients, 2 runs (20 atoms, spin-polarised): 37 s (384 k-points) and 42 s (864 k-points) on 16 vCPUs (AMD EPYC).", "r²SCAN single point (20 atoms, 384 k-points, spin-polarised): 26 s on 16 vCPUs (AMD EPYC).", "Together these used 28 vCPU-minutes."]}}